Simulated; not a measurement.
{"formula": "Ag3BiTe4", "space_group": "Pmn2_1", "property": "Bader charges", "method": {"name": "r²SCAN+rVV10, with Bader's analysis of the density", "program": "our DFT code", "known_error": "In our tests on over 100 crystals, our DFT code's and VASP's mean charges of an element differed by 0.01 e in the median, and by about 0.3 e at most, in perchlorates, where our DFT code's match a calculation with all the electrons."}, "notes": ["A Bader charge is not an oxidation state: in a salt it's usually smaller, and in an alloy it also counts how the atoms share the space.", "Our own script averages the atoms' charges, and gives any maximum of the density on a bond between two like atoms of a non-metal or metalloid to those atoms.", "Electrons between the atoms, as in an electride, count as an atom's unless the density has a maximum there.", "The values leave out spin–orbit coupling."], "structure": {"cell": {"a": 9.006, "b": 7.851, "c": 7.524}, "sites": [["Ag", "2a", 0, 0.1609, 0], ["Ag", "4b", 0.2467, 0.3288, 0.4908], ["Bi", "2a", 0, 0.8327, 0.4956], ["Te", "2a", 0, 0.1795, 0.6351], ["Te", "2a", 0, 0.8283, 0.1046], ["Te", "4b", 0.2365, 0.3457, 0.1273]], "relaxed_in": "r²SCAN+rVV10", "starting_structure": "a calculated one from the Alexandria database"}, "values": {"mean_charges_e": {"Ag": 0.12, "Bi": 0.65, "Te": -0.25}, "mean_basin_volumes_Å3": {"Ag": 25.1, "Bi": 32.8, "Te": 39.5}}, "ground_state": {"method": "r²SCAN+rVV10", "program": "our DFT code", "energy_above_hull_meV_per_atom": 148, "magnetic_order": "none"}, "notes_on_the_results": {"notes": ["The remaining notes are on the crystal's structure and ground state.", "Another structure of this formula, one from Alexandria in space group C2/m, lies 104 meV per atom below the crystal."]}, "run_times": {"this_property": ["Our DFT code, r²SCAN+rVV10 single point with Bader charges (16 atoms, 200 k-points): 51 s on 16 vCPUs (AMD EPYC)."]}}